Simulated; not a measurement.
{"formula": "Y2HfPt3Si4", "space_group": "P-4m2", "property": "plasma frequency and Fermi velocity", "method": {"name": "r²SCAN", "program": "The DFT code and BoltzTraP2 26.3.1", "known_error": "In our tests on 28 metals, its plasma frequencies missed the measured ones by 13% in the median and were mostly too high, most of all in the magnets Fe and FeSn, at 1.7 and 2.6 times the measured."}, "notes": ["BoltzTraP2 interpolated the bands from 276 irreducible k-points. The sums over the Fermi surface are at 300 K, without spin–orbit coupling. The plasma frequency is Drude's, unscreened. All electrons are taken to have one mean free path λ, which isn't calculated. Correlations that make electrons heavier are left out."], "values": {"plasma_frequency_eV": 3.34, "rms_fermi_velocity_1e5_m_per_s": 4.79, "resistivity_times_mean_free_path_1e-16_ohm_m2": 24.1, "lowest_plasma_frequency_eV": 1.4, "highest_plasma_frequency_eV": 3.97, "resistivity_times_mean_free_path_along_best_axis_1e-16_ohm_m2": 17.7, "resistivity_times_mean_free_path_along_worst_axis_1e-16_ohm_m2": 88.0}, "structure": {"cell": {"a": 4.137, "c": 10.549}, "sites": [["Y", "2g", 0, 0.5, 0.2627], ["Hf", "1a", 0, 0, 0], ["Pt", "1b", 0.5, 0.5, 0], ["Pt", "2g", 0, 0.5, 0.618], ["Si", "1c", 0.5, 0.5, 0.5], ["Si", "1d", 0, 0, 0.5], ["Si", "2g", 0, 0.5, 0.8461]], "relaxed_in": "r²SCAN", "starting_structure": "a calculated one from the Alexandria database"}, "ground_state": {"method": "r²SCAN", "program": "dft", "energy_above_hull_meV_per_atom": 81, "magnetic_order": "none"}, "notes_on_the_results": {"notes": ["The plasma frequency is 3.97 eV in the ab plane and 1.40 along c, with a root mean square of 3.34. On their own k-mesh, these sums have 0.34 states per eV and atom at the Fermi level.", "The resistivity times λ is 17.7 × 10⁻¹⁶ Ω m² in the ab plane and 88.0 along c, with a harmonic mean of 24.1."]}, "run_times": {"this_property": ["r²SCAN single point with band energies (10 atoms, 256 k-points, bands at 50 k-points): 19 s on 4 vCPUs (AMD EPYC).", "r²SCAN single point with band energies, 4 runs (10 atoms, 256 k-points): from 12 s (bands at 126 k-points) to 27 s (bands at 320 k-points) on 16 vCPUs (AMD EPYC), summing to 79 s.", "BoltzTraP2, band interpolation and Boltzmann transport, 3 runs (10 atoms, 6 bands): from 3 s (50 irreducible k-points) to 5 s (276 irreducible k-points) on 4 vCPUs (AMD EPYC), summing to 11 s.", "Together these used 23 vCPU-minutes."]}}